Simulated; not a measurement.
{"material": "amorphous SiO₂/largely crystalline HfO₂ with an oxide layer of 50% Ge and 50% Ti", "family": "dipole layers between amorphous silica and largely crystalline hafnia", "design": {"dopant": "Ge", "codopant": "Ti", "share": 50}, "added_cations_1e14_per_cm2": {"Ge": 3.63, "Ti": 3.63}, "method": "Learned potentials made this structure. NEP89 quenched the two films, and PET-MAD relaxed them, and then, with every mass set to 25 u, melted the middle of the stack at 5000 K, held it at 3200 K for 4.5 ps, cooled it to 1400 K in 9 ps and then to 100 K, and relaxed it. r²SCAN at 500 eV (PAW, Γ point, dipole correction) then relaxed it for up to 12 steps, towards 0.12 eV/Å. Atoms tagged 0 stayed where the potentials put them, and those tagged 2 moved as one body. The undoped stacks' and crystalline oxides' values were calculated beforehand in the DFT code, with the same PAW files. A threshold shift is the vacuum step of a blank, which is the same stack with a layer of HfO₂, less this stack's.", "check_against_measurements": "This method missed its check: for six elements, differences between mean shifts were 0.32 V off, where 0.25 was allowed and predicting no change gives 0.44. That supports a large change's direction, and not its size. The other quantities are unchecked. No measured shift was compared for Ge. Measured with Ti alone, in other stacks: about +0.25 V for 1 nm of its oxide (Maeng et al., Applied Physics Letters 96, 082905, 2010).", "limits": "There is no silicon channel, gate metal or fixed charge, and the layer was put at the interface by hand. The potentials have no explicit long-range electrostatics. PET-MAD's energies favour large dipoles more than r²SCAN's do, so it probably exaggerates differences between layers. The slab's free faces can set its gap. The melt's height is fixed by an assumed volume for each oxide, which the added thickness mostly repeats.", "note": "This is one small glass. Its step scatters from glass to glass by 0.6 to 1.2 V, depending on the layer, so only the mean of many is a prediction. A state's shares are as the DFT code divides it among the atoms, and another division would give other shares.", "zero_of_the_shifts": "The blank only adds HfO₂ to HfO₂, which should shift nothing, yet its vacuum step lies 0.26 ± 0.05 V from that of the stack with no layer, for an unknown cause. So the zero of these shifts is unsure by about that much, and those from the blank were mostly more negative than the measured ones. This layer's mean shift is negative from the blank and positive from the stack with no layer, so the calculation doesn't show which way it moves a threshold.", "threshold_shift_of_all_cells_V": {"mean": -0.12, "standard_error": 0.07, "cells": 124, "mean_from_the_stack_with_no_layer": 0.134}, "r2SCAN": {"vacuum_step_hafnia_less_silica_eV": -1.059, "slab_gap_eV": 2.989, "highest_filled_state_shares": {"O": 0.95, "Si": 0.0, "Hf": 0.05, "Ge": 0.0, "Ti": 0.0}, "lowest_empty_state_shares": {"O": 0.21, "Si": 0.0, "Hf": 0.04, "Ge": 0.0, "Ti": 0.75}, "threshold_shift_V": -0.231, "largest_force_left_eV_per_angstrom": 0.078, "dopants": {"Ge": {"effective_coordination_number": 4.07, "oxygen_bond_angstrom": 1.77, "share_of_its_oxygens_on_Si": 0.12, "share_of_its_oxygens_on_Hf": 0.75}, "Ti": {"effective_coordination_number": 4.09, "oxygen_bond_angstrom": 1.838, "share_of_its_oxygens_on_Si": 0.13, "share_of_its_oxygens_on_Hf": 0.67}}, "Si_O_Si_bridges": 45, "oxygens_on_one_Si": 6, "O_O_bonds": 0}, "structure_from_the_learned_potentials": {"cell_angstrom": [10.5, 10.5, 29.0], "elements": "O Si O Si O O O Si Si Si Si O O O O O O O Si O O O O O O O O Si Si O O O Si Si Si Si O O O O O Si O Si Si O O Si O O O Si Si Si O O Si O O O O O O O O O O Si Si O O Si O O O Hf Hf O O O O Hf Hf O O Hf O O O Hf Hf O Hf O O O O O O Hf Hf Hf O Hf Hf O O O O O O O O O Hf Hf Hf O O O O Hf Hf O O O Hf O O Hf O Hf Hf O Hf O O O O Hf O O O O O O Ge Ti O O Ge O O O O O Ti Ti O O O O O Ge O Ge Ti O", "tags": "000111001000100001110011001000101100001100001110000111111100111110111110122111221122221221111121112222111211111111122221222222111121212122122222111111111111111111111111", "positions_angstrom": [[5.39, 8.342, 5.769], [2.246, 3.444, 5.853], [2.34, 6.485, 7.837], [3.67, 8.857, 10.916], [9.02, 5.169, 10.566], [3.372, 6.893, 14.693], [1.194, 2.421, 5.136], [0.856, 8.887, 6.352], [7.92, 4.161, 9.957], [4.861, 2.137, 6.468], [2.404, 6.354, 6.208], [0.125, 1.775, 7.461], [9.74, 9.308, 10.257], [1.341, 10.381, 5.914], [5.27, 7.155, 8.085], [6.27, 3.005, 6.48], [5.158, 4.375, 8.328], [3.154, 3.933, 9.943], [2.134, 0.98, 10.95], [1.915, 7.315, 17.347], [3.773, 2.955, 5.561], [7.704, 4.504, 8.363], [9.367, 0.936, 11.827], [3.248, 4.82, 12.567], [3.962, 6.274, 5.839], [1.108, 8.76, 7.949], [2.533, 8.044, 10.051], [6.443, 4.4, 7.332], [5.823, 9.786, 6.383], [7.312, 9.922, 5.794], [7.491, 0.093, 10.212], [1.628, 7.661, 5.613], [4.458, 4.51, 13.594], [5.913, 2.935, 11.632], [0.986, 2.712, 8.441], [5.941, 8.342, 8.94], [6.418, 5.698, 6.34], [5.719, 9.681, 8.012], [3.411, 10.478, 10.758], [9.606, 8.991, 12.869], [4.353, 1.982, 8.019], [0.433, 1.247, 5.957], [5.031, 0.62, 5.909], [8.786, 10.09, 6.347], [10.1, 10.0, 11.694], [5.137, 8.516, 10.31], [5.426, 8.412, 14.783], [1.553, 7.498, 8.851], [9.752, 8.802, 6.084], [9.444, 0.815, 5.495], [1.853, 4.984, 5.518], [2.473, 3.912, 11.456], [0.072, 5.137, 10.137], [3.929, 8.302, 14.092], [1.15, 10.419, 11.718], [2.386, 2.325, 11.856], [8.055, 1.365, 11.018], [5.123, 2.401, 10.34], [0.121, 3.906, 9.088], [8.699, 10.322, 7.962], [7.545, 8.199, 9.168], [8.935, 5.326, 13.67], [5.031, 3.134, 12.949], [0.399, 6.595, 9.526], [1.566, 1.632, 9.553], [2.088, 3.343, 7.452], [1.059, 4.702, 11.338], [8.41, 9.567, 9.357], [4.38, 3.191, 9.129], [8.36, 2.591, 10.012], [6.968, 1.819, 12.108], [5.295, 6.881, 6.483], [5.73, 5.53, 13.606], [7.764, 0.57, 23.86], [7.435, 9.32, 22.047], [3.223, 5.938, 16.415], [7.978, 4.008, 17.499], [8.877, 3.708, 19.306], [10.204, 0.575, 23.81], [4.907, 9.327, 21.851], [5.481, 1.603, 15.725], [0.947, 2.82, 16.159], [1.073, 4.07, 22.336], [2.512, 4.069, 23.862], [4.954, 7.575, 23.809], [8.909, 5.82, 23.436], [5.888, 4.095, 20.272], [7.763, 4.07, 23.864], [2.186, 2.32, 22.048], [2.524, 0.732, 18.672], [2.288, 4.031, 18.826], [9.199, 0.965, 19.708], [6.431, 7.7, 16.326], [0.505, 6.449, 15.207], [2.513, 0.569, 23.862], [6.451, 9.033, 17.727], [7.204, 5.579, 16.104], [7.251, 5.651, 18.747], [7.436, 2.322, 22.049], [3.658, 5.82, 23.437], [3.659, 9.319, 23.436], [6.323, 4.072, 22.337], [7.355, 3.212, 14.631], [8.945, 6.071, 19.868], [9.89, 9.584, 19.776], [2.185, 9.32, 22.047], [4.856, 6.828, 17.322], [5.801, 7.549, 20.131], [8.659, 7.935, 20.05], [0.798, 3.926, 20.235], [8.156, 0.103, 14.696], [9.796, 6.1, 18.115], [4.137, 4.509, 17.832], [3.33, 2.536, 19.606], [5.28, 5.783, 19.353], [1.072, 0.57, 22.336], [8.909, 2.321, 23.438], [10.204, 4.076, 23.806], [10.158, 2.328, 21.852], [9.649, 4.018, 16.183], [7.764, 7.57, 23.861], [1.073, 7.571, 22.334], [8.909, 9.32, 23.436], [2.513, 7.569, 23.86], [10.157, 9.33, 21.85], [10.157, 5.829, 21.85], [5.436, 9.44, 19.387], [3.064, 5.963, 19.493], [0.806, 2.335, 18.325], [10.36, 7.483, 16.822], [2.186, 5.819, 22.047], [5.348, 2.225, 19.667], [6.323, 7.57, 22.336], [1.186, 0.319, 20.147], [6.322, 0.57, 22.335], [4.089, 4.237, 15.196], [7.436, 5.82, 22.05], [10.204, 7.576, 23.807], [3.398, 9.082, 19.303], [3.658, 2.32, 23.438], [4.908, 2.326, 21.853], [4.953, 4.074, 23.809], [4.954, 0.572, 23.808], [4.907, 5.829, 21.852], [0.291, 9.078, 15.3], [8.492, 7.968, 15.605], [9.183, 9.233, 14.555], [7.315, 1.553, 15.456], [0.904, 7.774, 20.153], [6.096, 3.044, 17.864], [1.692, 10.154, 15.479], [0.996, 3.782, 14.395], [10.16, 9.089, 17.932], [6.68, 4.268, 11.038], [2.079, 10.133, 17.148], [3.807, 8.357, 12.463], [7.304, 4.955, 14.377], [4.586, 2.905, 16.592], [6.333, 0.556, 20.25], [8.195, 2.007, 16.887], [2.906, 2.251, 16.938], [0.991, 1.17, 15.077], [4.56, 0.67, 18.516], [10.097, 2.478, 19.797], [3.021, 9.581, 14.547], [10.292, 4.98, 14.718], [2.345, 7.624, 19.129], [1.727, 4.61, 16.984]]}, "structure_after_r2SCAN": {"cell_angstrom": [10.5, 10.5, 29.0], "elements": "O Si O Si O O O Si Si Si Si O O O O O O O Si O O O O O O O O Si Si O O O Si Si Si Si O O O O O Si O Si Si O O Si O O O Si Si Si O O Si O O O O O O O O O O Si Si O O Si O O O Hf Hf O O O O Hf Hf O O Hf O O O Hf Hf O Hf O O O O O O Hf Hf Hf O Hf Hf O O O O O O O O O Hf Hf Hf O O O O Hf Hf O O O Hf O O Hf O Hf Hf O Hf O O O O Hf O O O O O O Ge Ti O O Ge O O O O O Ti Ti O O O O O Ge O Ge Ti O", "tags": "000111001000100001110011001000101100001100001110000111111100111110111110122111221122221221111121112222111211111111122221222222111121212122122222111111111111111111111111", "positions_angstrom": [[5.39, 8.342, 5.769], [2.246, 3.444, 5.853], [2.34, 6.485, 7.837], [3.658, 8.955, 10.837], [9.016, 5.18, 10.556], [3.327, 7.349, 14.615], [1.194, 2.421, 5.136], [0.856, 8.887, 6.352], [7.906, 4.189, 9.947], [4.861, 2.137, 6.468], [2.404, 6.354, 6.208], [0.125, 1.775, 7.461], [9.77, 9.37, 10.22], [1.341, 10.381, 5.914], [5.27, 7.155, 8.085], [6.27, 3.005, 6.48], [5.158, 4.375, 8.328], [3.124, 3.95, 9.891], [2.146, 1.048, 10.946], [1.94, 7.835, 17.17], [3.773, 2.955, 5.561], [7.704, 4.504, 8.363], [9.408, 1.063, 11.731], [3.245, 4.971, 12.434], [3.962, 6.274, 5.839], [1.108, 8.76, 7.949], [2.525, 8.085, 10.031], [6.443, 4.4, 7.332], [5.823, 9.786, 6.383], [7.312, 9.922, 5.794], [7.487, 0.102, 10.241], [1.628, 7.661, 5.613], [4.473, 4.776, 13.454], [5.906, 3.029, 11.637], [0.986, 2.712, 8.441], [5.941, 8.342, 8.94], [6.418, 5.698, 6.34], [5.719, 9.681, 8.012], [3.403, 10.565, 10.638], [9.508, 9.172, 12.81], [4.353, 1.982, 8.019], [0.433, 1.247, 5.957], [5.031, 0.62, 5.909], [8.786, 10.09, 6.347], [10.112, 10.106, 11.633], [5.124, 8.546, 10.289], [5.439, 8.809, 14.662], [1.553, 7.498, 8.851], [9.752, 8.802, 6.084], [9.444, 0.815, 5.495], [1.853, 4.984, 5.518], [2.466, 3.974, 11.411], [0.06, 5.149, 10.115], [3.927, 8.717, 14.001], [1.169, 10.492, 11.729], [2.418, 2.392, 11.851], [8.022, 1.411, 11.009], [5.104, 2.459, 10.365], [0.121, 3.906, 9.088], [8.699, 10.322, 7.962], [7.545, 8.216, 9.184], [8.925, 5.909, 13.468], [5.042, 3.34, 12.94], [0.388, 6.609, 9.515], [1.541, 1.664, 9.564], [2.088, 3.343, 7.452], [1.037, 4.72, 11.314], [8.405, 9.59, 9.364], [4.37, 3.199, 9.121], [8.289, 2.613, 9.974], [6.944, 1.885, 12.109], [5.295, 6.881, 6.483], [5.671, 5.859, 13.343], [7.735, 1.151, 23.648], [7.407, 9.901, 21.835], [3.238, 6.404, 16.305], [7.942, 4.559, 17.286], [8.834, 4.276, 19.1], [10.176, 1.156, 23.597], [4.878, 9.907, 21.639], [5.533, 2.123, 15.543], [0.924, 3.352, 15.946], [1.044, 4.65, 22.124], [2.484, 4.649, 23.65], [4.925, 8.155, 23.597], [8.881, 6.401, 23.224], [5.891, 4.655, 20.068], [7.735, 4.65, 23.652], [2.158, 2.9, 21.836], [2.511, 1.246, 18.456], [2.26, 4.521, 18.637], [9.159, 1.533, 19.501], [6.446, 8.162, 16.221], [0.462, 7.008, 15.028], [2.485, 1.15, 23.65], [6.428, 9.563, 17.552], [7.14, 6.03, 15.865], [7.218, 6.248, 18.515], [7.407, 2.902, 21.837], [3.629, 6.4, 23.225], [3.63, 9.899, 23.224], [6.294, 4.652, 22.125], [7.434, 3.693, 14.296], [8.911, 6.634, 19.672], [9.86, 10.156, 19.566], [2.157, 9.901, 21.835], [4.86, 7.309, 17.2], [5.778, 8.127, 19.937], [8.638, 8.498, 19.842], [0.763, 4.507, 20.028], [8.175, 0.56, 14.516], [9.78, 6.644, 17.928], [4.134, 4.954, 17.689], [3.28, 3.033, 19.441], [5.259, 6.349, 19.188], [1.044, 1.151, 22.124], [8.881, 2.901, 23.225], [10.176, 4.656, 23.594], [10.13, 2.908, 21.64], [9.621, 4.577, 15.982], [7.736, 8.15, 23.649], [1.045, 8.151, 22.122], [8.88, 9.9, 23.224], [2.485, 8.149, 23.648], [10.129, 9.91, 21.638], [10.128, 6.41, 21.638], [5.411, 10.014, 19.186], [3.046, 6.489, 19.259], [0.762, 2.887, 18.124], [10.406, 8.022, 16.677], [2.157, 6.399, 21.835], [5.305, 2.796, 19.476], [6.294, 8.151, 22.124], [1.153, 0.879, 19.936], [6.294, 1.15, 22.123], [4.105, 4.663, 15.067], [7.407, 6.4, 21.838], [10.176, 8.156, 23.595], [3.38, 9.667, 19.092], [3.63, 2.9, 23.226], [4.88, 2.906, 21.641], [4.925, 4.655, 23.597], [4.926, 1.152, 23.596], [4.878, 6.409, 21.64], [0.303, 9.623, 15.119], [8.491, 8.458, 15.556], [9.166, 9.667, 14.446], [7.347, 2.067, 15.196], [0.898, 8.334, 19.943], [6.124, 3.557, 17.68], [1.718, 10.684, 15.258], [0.956, 4.33, 14.202], [10.183, 9.662, 17.738], [6.674, 4.341, 11.017], [2.09, 10.65, 16.929], [3.787, 8.601, 12.398], [7.296, 5.443, 14.117], [4.586, 3.347, 16.463], [6.292, 1.132, 20.041], [8.2, 2.565, 16.623], [2.861, 2.766, 16.769], [1.047, 1.712, 14.856], [4.558, 1.252, 18.269], [10.056, 3.048, 19.586], [3.072, 10.055, 14.385], [10.264, 5.541, 14.533], [2.351, 8.171, 18.943], [1.71, 5.126, 16.796]]}, "run_times": ["melt and quench of 2 cells with the learned potential PET-MAD, 64 runs (168 atoms): 2,103 to 5,665 s each on 4 vCPUs (AMD EPYC, Intel Xeon).", "r²SCAN relaxation, 126 runs (168 atoms): 106 to 608 s each on 16 vCPUs (AMD EPYC, Intel Xeon).", "HSE06 single point, 4 runs (168 atoms): 455 to 755 s each on 16 vCPUs (AMD EPYC)."]}